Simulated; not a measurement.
{"material": "amorphous Al₀.₆Si₀.₄O₁.₀₃N₀.₄₄ on GaN", "family": "amorphous insulators on GaN and silicon carbide", "design": {"channel": "GaN", "host": "Al", "guest": "Si", "share": 0.4, "nitrogen": 0.3}, "what": "one periodic stack of amorphous Al₀.₆Si₀.₄O₁.₀₃N₀.₄₄ and GaN(0001), with two interfaces", "formula": "Al33Ga120H18N147O62Si22", "method": "Quenched from the melt with the learned potential PET-MAD, and partly relaxed in r²SCAN with the channel's inner planes held. The barriers use this stack's line-up, HSE06 edges for the channel, and dielectric-dependent PBE0 edges for the vibrating glass. The channel is two mirrored halves, whose backs are capped with hydrogen and face each other across a gap.", "check_against_measurements": {"summary": "Barriers for holes were compared with 18 photoemission values from three groups, mostly of simple oxides on GaN. A change of insulator within one group's values was 0.63 eV off, against 1.03 eV for predicting no change, but among the metal oxides alone it was hardly better than predicting no change. Barriers for electrons failed the same check (1.6 eV off, no better than no change), and oxynitrides, the interface's own dipole and the other properties are unchecked.", "properties": {"barrier for holes": {"bar": "missed, with an error in a change of 0.63 eV, where 0.5 was allowed and predicting no change gives 1.03", "least_change_taken_as_resolved": "0.65 eV"}}, "failed": {"barrier for electrons": "an error in a change of 1.63 eV, against a bar of 0.50 and 1.60 for predicting no change"}}, "known_limit": "Against 12 measured cases on GaN and SiC, ten of this method's conduction edges were within about 0.8 eV, as often high as low. MgO's was about 3 eV too low, and that of an oxide of Al and Ti 1.5 eV too high. So a change in the barrier for electrons between insulators was no better than predicting none.", "caveats": ["By our own rule, a cell is partly crystallised if its cations' strongest Bragg peak is over half a perfect crystal's. Glassy ones have 0.15 to 0.4 of it, and some lie between.", "The hybrid's gaps of these glasses can miss those of real films by about 2 eV either way. Silica's is 9.9 eV against a measured 8.9 (Afanas'ev and Stesmans, 2000), and MgO's barriers on GaN are 2.3 eV for holes and 0.1 for electrons, against a measured 1.2 and 2.8 (Supardan and colleagues, 2019)."], "against_photoemission": "This very pair wasn't compared. In the check's Al₂O₃ on GaN, the insulator's conduction edge over the channel's valence edge is 0.13 eV above the median of 3 series of measurements (whose values span 0.8 eV), and the barrier for holes is within 0.1 eV of the median of 2 series of measurements (whose values span 0.8 eV). In the check's Al₀.₆₄Ti₀.₃₆O₁.₆₈ on GaN, the insulator's conduction edge over the channel's valence edge is 1.55 eV above one group's measured value, and the barrier for holes is 0.66 eV above one group's measured value. Nitrogen moves the valence edge, and this design may miss by another amount.", "quench_ps": 13.8, "partly_crystallised": false, "strongest_bragg_peak_of_the_cations": 0.218, "barriers_ev": {"electrons": 2.254, "holes": 0.896}, "r2scan_gap_at_one_k_point_ev": 1.52, "largest_force_left_ev_angstrom": 0.032, "structure_from_learned_potential": {"lattice_angstrom": [[9.567, 5.524, 0.0], [-9.567, 5.524, 0.0], [0.0, 0.0, 46.45]], "sites_fractional": [["Ga", 0.9999, 0.4981, 0.605], ["Ga", 0.1611, 0.8287, 0.6035], ["Ga", 0.999, 0.0036, 0.6041], ["Ga", 0.1732, 0.3398, 0.6072], ["Ga", 0.3335, 0.6692, 0.605], ["Ga", 0.3301, 0.1636, 0.6076], ["Ga", 0.4979, 0.4919, 0.6031], ["Ga", 0.6688, 0.8297, 0.603], ["Ga", 0.5007, 0.9953, 0.6023], ["Ga", 0.6634, 0.327, 0.6008], ["Ga", 0.831, 0.6615, 0.6027], ["Ga", 0.8377, 0.1715, 0.6027], ["N", 0.1652, 0.666, 0.59], ["N", 0.3315, 0.9955, 0.5918], ["N", 0.1651, 0.1695, 0.5911], ["N", 0.3362, 0.5031, 0.5908], ["N", 0.5028, 0.8314, 0.5898], ["N", 0.4945, 0.3231, 0.589], ["N", 0.665, 0.6603, 0.5898], ["N", 0.8333, 0.0022, 0.5903], ["N", 0.6661, 0.1614, 0.5895], ["N", 0.8322, 0.4957, 0.5893], ["N", 0.9956, 0.8334, 0.5904], ["N", 0.0055, 0.3357, 0.5905], ["Ga", 0.1665, 0.6664, 0.5483], ["Ga", 0.3328, 0.0003, 0.5488], ["Ga", 0.167, 0.1681, 0.5491], ["Ga", 0.3331, 0.5, 0.5487], ["Ga", 0.5, 0.8324, 0.5479], ["Ga", 0.4983, 0.3314, 0.5478], ["Ga", 0.6661, 0.6652, 0.5479], ["Ga", 0.8339, 0.0006, 0.5481], ["Ga", 0.6668, 0.1658, 0.5474], ["Ga", 0.834, 0.4996, 0.5477], ["Ga", 0.9994, 0.8337, 0.548], ["Ga", 0.0021, 0.3344, 0.5485], ["N", 0.0, 0.5, 0.5343], ["N", 0.1667, 0.8333, 0.5343], ["N", 0.0, 0.0, 0.5343], ["N", 0.1667, 0.3333, 0.5343], ["N", 0.3333, 0.6667, 0.5343], ["N", 0.3333, 0.1667, 0.5343], ["N", 0.5, 0.5, 0.5343], ["N", 0.6667, 0.8333, 0.5343], ["N", 0.5, 0.0, 0.5343], ["N", 0.6667, 0.3333, 0.5343], ["N", 0.8333, 0.6667, 0.5343], ["N", 0.8333, 0.1667, 0.5343], ["Ga", 0.0, 0.5, 0.4922], ["Ga", 0.1667, 0.8333, 0.4922], ["Ga", 0.0, 0.0, 0.4922], ["Ga", 0.1667, 0.3333, 0.4922], ["Ga", 0.3333, 0.6667, 0.4922], ["Ga", 0.3333, 0.1667, 0.4922], ["Ga", 0.5, 0.5, 0.4922], ["Ga", 0.6667, 0.8333, 0.4922], ["Ga", 0.5, 0.0, 0.4922], ["Ga", 0.6667, 0.3333, 0.4922], ["Ga", 0.8333, 0.6667, 0.4922], ["Ga", 0.8333, 0.1667, 0.4922], ["N", 0.1667, 0.6667, 0.4784], ["N", 0.3333, 1.0, 0.4784], ["N", 0.1667, 0.1667, 0.4784], ["N", 0.3333, 0.5, 0.4784], ["N", 0.5, 0.8333, 0.4784], ["N", 0.5, 0.3333, 0.4784], ["N", 0.6667, 0.6667, 0.4784], ["N", 0.8333, 1.0, 0.4784], ["N", 0.6667, 0.1667, 0.4784], ["N", 0.8333, 0.5, 0.4784], ["N", 0.0, 0.8333, 0.4784], ["N", 1.0, 0.3333, 0.4784], ["Ga", 0.1667, 0.6667, 0.4363], ["Ga", 0.3333, 1.0, 0.4363], ["Ga", 0.1667, 0.1667, 0.4363], ["Ga", 0.3333, 0.5, 0.4363], ["Ga", 0.5, 0.8333, 0.4363], ["Ga", 0.5, 0.3333, 0.4363], ["Ga", 0.6667, 0.6667, 0.4363], ["Ga", 0.8333, 1.0, 0.4363], ["Ga", 0.6667, 0.1667, 0.4363], ["Ga", 0.8333, 0.5, 0.4363], ["Ga", 0.0, 0.8333, 0.4363], ["Ga", 1.0, 0.3333, 0.4363], ["N", 0.0, 0.5, 0.4225], ["N", 0.1667, 0.8333, 0.4225], ["N", 0.0, 0.0, 0.4225], ["N", 0.1667, 0.3333, 0.4225], ["N", 0.3333, 0.6667, 0.4225], ["N", 0.3333, 0.1667, 0.4225], ["N", 0.5, 0.5, 0.4225], ["N", 0.6667, 0.8333, 0.4225], ["N", 0.5, 0.0, 0.4225], ["N", 0.6667, 0.3333, 0.4225], ["N", 0.8333, 0.6667, 0.4225], ["N", 0.8333, 0.1667, 0.4225], ["Ga", 0.0, 0.5, 0.3804], ["Ga", 0.1667, 0.8333, 0.3804], ["Ga", 0.0, 0.0, 0.3804], ["Ga", 0.1667, 0.3333, 0.3804], ["Ga", 0.3333, 0.6667, 0.3804], ["Ga", 0.3333, 0.1667, 0.3804], ["Ga", 0.5, 0.5, 0.3804], ["Ga", 0.6667, 0.8333, 0.3804], ["Ga", 0.5, 0.0, 0.3804], ["Ga", 0.6667, 0.3333, 0.3804], ["Ga", 0.8333, 0.6667, 0.3804], ["Ga", 0.8333, 0.1667, 0.3804], ["N", 0.1667, 0.6667, 0.3666], ["N", 0.3333, 1.0, 0.3666], ["N", 0.1667, 0.1667, 0.3666], ["N", 0.3333, 0.5, 0.3666], ["N", 0.5, 0.8333, 0.3666], ["N", 0.5, 0.3333, 0.3666], ["N", 0.6667, 0.6667, 0.3666], ["N", 0.8333, 1.0, 0.3666], ["N", 0.6667, 0.1667, 0.3666], ["N", 0.8333, 0.5, 0.3666], ["N", 0.0, 0.8333, 0.3666], ["N", 1.0, 0.3333, 0.3666], ["H", 0.3333, 1.0, 0.3446], ["H", 0.1667, 0.1667, 0.3446], ["H", 0.3333, 0.5, 0.3446], ["H", 0.5, 0.8333, 0.3446], ["H", 0.6667, 0.6667, 0.3446], ["H", 0.6667, 0.1667, 0.3446], ["H", 0.8333, 0.5, 0.3446], ["H", 0.0, 0.8333, 0.3446], ["H", 1.0, 0.3333, 0.3446], ["Ga", 0.9999, 0.4984, 0.9987], ["Ga", 0.1651, 0.8349, 0.0007], ["Ga", 0.9933, 0.9954, 0.0061], ["Ga", 0.1627, 0.3355, 0.0063], ["Ga", 0.3306, 0.6703, 0.0025], ["Ga", 0.3289, 0.1554, 0.0002], ["Ga", 0.4936, 0.499, 0.9976], ["Ga", 0.6635, 0.8283, 0.9962], ["Ga", 0.5042, 0.002, 1.0], ["Ga", 0.6676, 0.342, 0.9966], ["Ga", 0.8301, 0.6686, 0.0014], ["Ga", 0.827, 0.1718, 0.9959], ["N", 0.1634, 0.667, 0.0143], ["N", 0.3352, 0.9943, 0.0151], ["N", 0.1637, 0.1661, 0.0131], ["N", 0.3289, 0.5008, 0.0148], ["N", 0.5016, 0.8338, 0.014], ["N", 0.4918, 0.3302, 0.0114], ["N", 0.66, 0.6621, 0.0136], ["N", 0.8275, 0.001, 0.0111], ["N", 0.6669, 0.1751, 0.0132], ["N", 0.8364, 0.5039, 0.0132], ["N", 0.0029, 0.8362, 0.0161], ["N", 0.9929, 0.3277, 0.0143], ["Ga", 0.1659, 0.6664, 0.0561], ["Ga", 0.3342, 0.9985, 0.0564], ["Ga", 0.1678, 0.1666, 0.057], ["Ga", 0.3349, 0.5016, 0.0568], ["Ga", 0.501, 0.8343, 0.0557], ["Ga", 0.5001, 0.3336, 0.0546], ["Ga", 0.6653, 0.6663, 0.0553], ["Ga", 0.8297, 0.0002, 0.0553], ["Ga", 0.6667, 0.1685, 0.055], ["Ga", 0.8335, 0.4999, 0.0553], ["Ga", 0.0008, 0.8322, 0.0575], ["Ga", 0.9969, 0.3324, 0.0563], ["N", 0.0, 0.5, 0.0697], ["N", 0.1667, 0.8333, 0.0697], ["N", 0.0, 0.0, 0.0697], ["N", 0.1667, 0.3333, 0.0697], ["N", 0.3333, 0.6667, 0.0697], ["N", 0.3333, 0.1667, 0.0697], ["N", 0.5, 0.5, 0.0697], ["N", 0.6667, 0.8333, 0.0697], ["N", 0.5, 0.0, 0.0697], ["N", 0.6667, 0.3333, 0.0697], ["N", 0.8333, 0.6667, 0.0697], ["N", 0.8333, 0.1667, 0.0697], ["Ga", 0.0, 0.5, 0.1118], ["Ga", 0.1667, 0.8333, 0.1118], ["Ga", 0.0, 0.0, 0.1118], ["Ga", 0.1667, 0.3333, 0.1118], ["Ga", 0.3333, 0.6667, 0.1118], ["Ga", 0.3333, 0.1667, 0.1118], ["Ga", 0.5, 0.5, 0.1118], ["Ga", 0.6667, 0.8333, 0.1118], ["Ga", 0.5, 0.0, 0.1118], ["Ga", 0.6667, 0.3333, 0.1118], ["Ga", 0.8333, 0.6667, 0.1118], ["Ga", 0.8333, 0.1667, 0.1118], ["N", 0.1667, 0.6667, 0.1256], ["N", 0.3333, 1.0, 0.1256], ["N", 0.1667, 0.1667, 0.1256], ["N", 0.3333, 0.5, 0.1256], ["N", 0.5, 0.8333, 0.1256], ["N", 0.5, 0.3333, 0.1256], ["N", 0.6667, 0.6667, 0.1256], ["N", 0.8333, 1.0, 0.1256], ["N", 0.6667, 0.1667, 0.1256], ["N", 0.8333, 0.5, 0.1256], ["N", 0.0, 0.8333, 0.1256], ["N", 1.0, 0.3333, 0.1256], ["Ga", 0.1667, 0.6667, 0.1677], ["Ga", 0.3333, 1.0, 0.1677], ["Ga", 0.1667, 0.1667, 0.1677], ["Ga", 0.3333, 0.5, 0.1677], ["Ga", 0.5, 0.8333, 0.1677], ["Ga", 0.5, 0.3333, 0.1677], ["Ga", 0.6667, 0.6667, 0.1677], ["Ga", 0.8333, 1.0, 0.1677], ["Ga", 0.6667, 0.1667, 0.1677], ["Ga", 0.8333, 0.5, 0.1677], ["Ga", 0.0, 0.8333, 0.1677], ["Ga", 1.0, 0.3333, 0.1677], ["N", 0.0, 0.5, 0.1815], ["N", 0.1667, 0.8333, 0.1815], ["N", 0.0, 0.0, 0.1815], ["N", 0.1667, 0.3333, 0.1815], ["N", 0.3333, 0.6667, 0.1815], ["N", 0.3333, 0.1667, 0.1815], ["N", 0.5, 0.5, 0.1815], ["N", 0.6667, 0.8333, 0.1815], ["N", 0.5, 0.0, 0.1815], ["N", 0.6667, 0.3333, 0.1815], ["N", 0.8333, 0.6667, 0.1815], ["N", 0.8333, 0.1667, 0.1815], ["Ga", 0.0, 0.5, 0.2237], ["Ga", 0.1667, 0.8333, 0.2237], ["Ga", 0.0, 0.0, 0.2237], ["Ga", 0.1667, 0.3333, 0.2237], ["Ga", 0.3333, 0.6667, 0.2237], ["Ga", 0.3333, 0.1667, 0.2237], ["Ga", 0.5, 0.5, 0.2237], ["Ga", 0.6667, 0.8333, 0.2237], ["Ga", 0.5, 0.0, 0.2237], ["Ga", 0.6667, 0.3333, 0.2237], ["Ga", 0.8333, 0.6667, 0.2237], ["Ga", 0.8333, 0.1667, 0.2237], ["N", 0.1667, 0.6667, 0.2374], ["N", 0.3333, 1.0, 0.2374], ["N", 0.1667, 0.1667, 0.2374], ["N", 0.3333, 0.5, 0.2374], ["N", 0.5, 0.8333, 0.2374], ["N", 0.5, 0.3333, 0.2374], ["N", 0.6667, 0.6667, 0.2374], ["N", 0.8333, 1.0, 0.2374], ["N", 0.6667, 0.1667, 0.2374], ["N", 0.8333, 0.5, 0.2374], ["N", 0.0, 0.8333, 0.2374], ["N", 1.0, 0.3333, 0.2374], ["H", 0.3333, 1.0, 0.2594], ["H", 0.1667, 0.1667, 0.2594], ["H", 0.3333, 0.5, 0.2594], ["H", 0.5, 0.8333, 0.2594], ["H", 0.6667, 0.6667, 0.2594], ["H", 0.6667, 0.1667, 0.2594], ["H", 0.8333, 0.5, 0.2594], ["H", 0.0, 0.8333, 0.2594], ["H", 1.0, 0.3333, 0.2594], ["O", 0.2968, 0.5762, 0.8646], ["Al", 0.9609, 0.8921, 0.7169], ["Al", 0.2231, 0.8723, 0.8849], ["O", 0.1973, 0.1981, 0.9369], ["Al", 0.6768, 0.857, 0.9201], ["Al", 0.7025, 0.3992, 0.9243], ["Al", 0.5164, 0.7644, 0.7234], ["O", 0.4144, 0.5084, 0.6853], ["N", 0.5715, 0.1268, 0.8461], ["N", 0.2585, 0.2373, 0.7023], ["N", 0.8158, 0.2038, 0.9556], ["N", 0.0434, 0.4844, 0.9606], ["Si", 0.0699, 0.4431, 0.7197], ["O", 0.4886, 0.4246, 0.7331], ["O", 0.7831, 0.0172, 0.6797], ["O", 0.5042, 0.4467, 0.6411], ["Al", 0.9895, 0.6507, 0.7462], ["O", 0.353, 0.8991, 0.6861], ["Si", 0.4777, 0.9523, 0.8556], ["O", 0.1815, 0.7625, 0.7386], ["O", 0.8598, 0.5235, 0.8669], ["Si", 0.2045, 0.0564, 0.9359], ["Al", 0.9159, 0.0531, 0.8154], ["Al", 0.3152, 0.309, 0.6648], ["N", 0.6076, 0.1151, 0.786], ["O", 0.5368, 0.8674, 0.8382], ["Al", 0.5846, 0.3134, 0.7187], ["Al", 0.3073, 0.5102, 0.7713], ["Al", 0.2647, 0.2546, 0.8045], ["Si", 0.0465, 0.3255, 0.7815], ["O", 0.6225, 0.8789, 0.7835], ["N", 0.006, 0.5075, 0.6458], ["O", 0.3301, 0.6854, 0.9606], ["O", 0.3031, 0.0433, 0.9096], ["O", 0.3974, 0.2069, 0.8643], ["O", 0.1846, 0.0826, 0.7535], ["Al", 0.116, 0.2388, 0.7199], ["O", 0.7691, 0.0879, 0.7436], ["O", 0.678, 0.4096, 0.9606], ["O", 0.8906, 0.5658, 0.7782], ["O", 0.8924, 0.6386, 0.9216], ["N", 0.3907, 0.4035, 0.7822], ["Al", 0.8524, 0.1112, 0.711], ["Si", 0.1574, 0.2617, 0.908], ["O", 0.8018, 0.8504, 0.9001], ["O", 0.6278, 0.1747, 0.6947], ["N", 0.9402, 0.787, 0.7496], ["N", 0.6242, 0.8014, 0.9575], ["N", 0.6393, 0.3534, 0.7605], ["Al", 0.1781, 0.8083, 0.7015], ["O", 0.0634, 0.3284, 0.9194], ["N", 0.3551, 0.8287, 0.7938], ["Si", 0.5506, 0.4528, 0.7658], ["Si", 0.6343, 0.0093, 0.7636], ["Al", 0.1404, 0.991, 0.6609], ["O", 0.7039, 0.819, 0.6408], ["Si", 0.4126, 0.1234, 0.8364], ["Si", 0.6542, 0.1009, 0.9384], ["O", 0.4124, 0.8788, 0.8865], ["Si", 0.4411, 0.8454, 0.6634], ["Al", 0.0064, 0.3453, 0.6598], ["Al", 0.4306, 0.3891, 0.8688], ["N", 0.4215, 0.6283, 0.8092], ["Al", 0.7592, 0.5224, 0.8396], ["O", 0.5291, 0.0212, 0.9612], ["Si", 0.4899, 0.8019, 0.8057], ["N", 0.4248, 0.1357, 0.7312], ["O", 0.9821, 0.9901, 0.6459], ["N", 0.1863, 0.3707, 0.6488], ["O", 0.1946, 0.556, 0.6986], ["Al", 0.0601, 0.9407, 0.7742], ["O", 0.5198, 0.8107, 0.6878], ["O", 0.9748, 0.0609, 0.7225], ["O", 0.9385, 0.9633, 0.8447], ["O", 0.2602, 0.0481, 0.967], ["O", 0.6701, 0.0076, 0.914], ["O", 0.9686, 0.4949, 0.7321], ["N", 0.3447, 0.7009, 0.6447], ["Si", 0.7967, 0.3976, 0.7805], ["O", 0.6146, 0.6831, 0.7213], ["O", 0.5626, 0.3835, 0.8998], ["O", 0.0522, 0.9201, 0.9284], ["N", 0.3191, 0.9442, 0.8455], ["N", 0.6364, 0.5886, 0.7879], ["O", 0.0657, 0.1264, 0.8891], ["O", 0.1039, 0.8103, 0.6439], ["Al", 0.47, 0.1983, 0.8991], ["O", 0.3727, 0.6552, 0.7477], ["Al", 0.8222, 0.7198, 0.7855], ["O", 0.3052, 0.3674, 0.8941], ["O", 0.1021, 0.7625, 0.9615], ["O", 0.1647, 0.6764, 0.8326], ["Al", 0.2904, 0.5476, 0.6683], ["O", 0.8532, 0.8227, 0.6873], ["O", 0.3415, 0.3829, 0.8341], ["O", 0.0606, 0.8581, 0.8719], ["N", 0.9885, 0.2919, 0.6993], ["O", 0.4398, 0.5182, 0.9609], ["O", 0.6592, 0.3085, 0.6415], ["N", 0.0728, 0.203, 0.7986], ["Al", 0.4827, 0.0285, 0.7112], ["Si", 0.693, 0.1754, 0.8185], ["Si", 0.2296, 0.826, 0.8164], ["N", 0.1344, 0.3757, 0.7477], ["O", 0.0145, 0.6749, 0.6905], ["Si", 0.5483, 0.534, 0.7052], ["N", 0.1651, 0.6898, 0.9051], ["O", 0.1628, 0.4759, 0.7972], ["O", 0.5823, 0.4984, 0.843], ["O", 0.871, 0.4026, 0.9148], ["Si", 0.822, 0.9096, 0.6639], ["N", 0.292, 0.1457, 0.6467], ["O", 0.5385, 0.9964, 0.6447], ["Al", 0.6598, 0.4601, 0.6553], ["O", 0.8292, 0.613, 0.6436], ["O", 0.8626, 0.7649, 0.9672], ["N", 0.6416, 0.4586, 0.6931], ["Si", 0.9487, 0.348, 0.9385], ["Si", 0.488, 0.5152, 0.8135], ["Si", 0.9867, 0.642, 0.6567], ["N", 0.3802, 0.17, 0.8046], ["Al", 0.2475, 0.5738, 0.8299], ["Al", 0.9669, 0.5732, 0.8961], ["Al", 0.3307, 0.6875, 0.8921], ["Al", 0.6761, 0.1707, 0.658], ["Si", 0.4672, 0.6669, 0.9489], ["O", 0.8045, 0.1247, 0.823], ["O", 0.6057, 0.2005, 0.9195], ["O", 0.8983, 0.9145, 0.791], ["Si", 0.2584, 0.1071, 0.7213], ["O", 0.4676, 0.6922, 0.9138], ["O", 0.8504, 0.6875, 0.8234], ["N", 0.1469, 0.9562, 0.701], ["Si", 0.9673, 0.7652, 0.9438], ["N", 0.118, 0.8761, 0.8047], ["O", 0.8427, 0.2124, 0.6427], ["O", 0.8967, 0.3254, 0.7791], ["Al", 0.4828, 0.1686, 0.7728], ["Al", 0.9966, 0.8437, 0.835], ["Al", 0.959, 0.9504, 0.8832], ["O", 0.7436, 0.3573, 0.8155], ["Al", 0.1646, 0.6538, 0.9452], ["Al", 0.3339, 0.7914, 0.756], ["N", 0.502, 0.9197, 0.7384]]}, "structure_after_r2scan": {"lattice_angstrom": [[9.567, 5.524, 0.0], [-9.567, 5.524, 0.0], [0.0, 0.0, 46.45]], "sites_fractional": [["Ga", 0.0009, 0.4992, 0.6051], ["Ga", 0.1628, 0.8299, 0.6036], ["Ga", 0.9998, 0.004, 0.6042], ["Ga", 0.1746, 0.3408, 0.6075], ["Ga", 0.3353, 0.6705, 0.6052], ["Ga", 0.3311, 0.165, 0.6076], ["Ga", 0.4998, 0.4931, 0.6032], ["Ga", 0.6703, 0.8306, 0.6033], ["Ga", 0.5026, 0.9963, 0.6027], ["Ga", 0.6643, 0.3277, 0.6012], ["Ga", 0.8325, 0.6626, 0.6028], ["Ga", 0.8395, 0.1729, 0.6029], ["N", 0.1668, 0.6672, 0.5901], ["N", 0.3335, 0.9965, 0.592], ["N", 0.1659, 0.17, 0.5911], ["N", 0.3378, 0.5042, 0.5909], ["N", 0.5047, 0.8328, 0.5899], ["N", 0.4961, 0.3242, 0.589], ["N", 0.6669, 0.6619, 0.5899], ["N", 0.8346, 0.0033, 0.5904], ["N", 0.6677, 0.1626, 0.5896], ["N", 0.833, 0.4965, 0.5894], ["N", 0.9971, 0.8342, 0.5905], ["N", 0.007, 0.337, 0.5905], ["Ga", 0.1667, 0.6666, 0.5484], ["Ga", 0.3331, 0.0004, 0.5489], ["Ga", 0.1669, 0.1682, 0.5492], ["Ga", 0.3332, 0.5002, 0.5489], ["Ga", 0.5002, 0.8326, 0.5481], ["Ga", 0.4985, 0.3315, 0.5479], ["Ga", 0.6664, 0.6654, 0.548], ["Ga", 0.834, 0.0008, 0.5482], ["Ga", 0.6669, 0.166, 0.5476], ["Ga", 0.834, 0.4997, 0.5478], ["Ga", 0.9995, 0.8338, 0.5481], ["Ga", 0.0024, 0.3346, 0.5486], ["N", 0.0, 0.5, 0.5343], ["N", 0.1667, 0.8333, 0.5343], ["N", 0.0, 0.0, 0.5343], ["N", 0.1667, 0.3333, 0.5343], ["N", 0.3333, 0.6667, 0.5343], ["N", 0.3333, 0.1667, 0.5343], ["N", 0.5, 0.5, 0.5343], ["N", 0.6667, 0.8333, 0.5343], ["N", 0.5, 0.0, 0.5343], ["N", 0.6667, 0.3333, 0.5343], ["N", 0.8333, 0.6667, 0.5343], ["N", 0.8333, 0.1667, 0.5343], ["Ga", 0.0, 0.5, 0.4922], ["Ga", 0.1667, 0.8333, 0.4922], ["Ga", 0.0, 0.0, 0.4922], ["Ga", 0.1667, 0.3333, 0.4922], ["Ga", 0.3333, 0.6667, 0.4922], ["Ga", 0.3333, 0.1667, 0.4922], ["Ga", 0.5, 0.5, 0.4922], ["Ga", 0.6667, 0.8333, 0.4922], ["Ga", 0.5, 0.0, 0.4922], ["Ga", 0.6667, 0.3333, 0.4922], ["Ga", 0.8333, 0.6667, 0.4922], ["Ga", 0.8333, 0.1667, 0.4922], ["N", 0.1667, 0.6667, 0.4784], ["N", 0.3333, 1.0, 0.4784], ["N", 0.1667, 0.1667, 0.4784], ["N", 0.3333, 0.5, 0.4784], ["N", 0.5, 0.8333, 0.4784], ["N", 0.5, 0.3333, 0.4784], ["N", 0.6667, 0.6667, 0.4784], ["N", 0.8333, 1.0, 0.4784], ["N", 0.6667, 0.1667, 0.4784], ["N", 0.8333, 0.5, 0.4784], ["N", 0.0, 0.8333, 0.4784], ["N", 1.0, 0.3333, 0.4784], ["Ga", 0.1667, 0.6667, 0.4363], ["Ga", 0.3333, 1.0, 0.4363], ["Ga", 0.1667, 0.1667, 0.4363], ["Ga", 0.3333, 0.5, 0.4363], ["Ga", 0.5, 0.8333, 0.4363], ["Ga", 0.5, 0.3333, 0.4363], ["Ga", 0.6667, 0.6667, 0.4363], ["Ga", 0.8333, 1.0, 0.4363], ["Ga", 0.6667, 0.1667, 0.4363], ["Ga", 0.8333, 0.5, 0.4363], ["Ga", 0.0, 0.8333, 0.4363], ["Ga", 1.0, 0.3333, 0.4363], ["N", 0.0, 0.5, 0.4225], ["N", 0.1667, 0.8333, 0.4225], ["N", 0.0, 0.0, 0.4225], ["N", 0.1667, 0.3333, 0.4225], ["N", 0.3333, 0.6667, 0.4225], ["N", 0.3333, 0.1667, 0.4225], ["N", 0.5, 0.5, 0.4225], ["N", 0.6667, 0.8333, 0.4225], ["N", 0.5, 0.0, 0.4225], ["N", 0.6667, 0.3333, 0.4225], ["N", 0.8333, 0.6667, 0.4225], ["N", 0.8333, 0.1667, 0.4225], ["Ga", 0.0, 0.5, 0.3804], ["Ga", 0.1667, 0.8333, 0.3804], ["Ga", 0.0, 0.0, 0.3804], ["Ga", 0.1667, 0.3333, 0.3804], ["Ga", 0.3333, 0.6667, 0.3804], ["Ga", 0.3333, 0.1667, 0.3804], ["Ga", 0.5, 0.5, 0.3804], ["Ga", 0.6667, 0.8333, 0.3804], ["Ga", 0.5, 0.0, 0.3804], ["Ga", 0.6667, 0.3333, 0.3804], ["Ga", 0.8333, 0.6667, 0.3804], ["Ga", 0.8333, 0.1667, 0.3804], ["N", 0.1667, 0.6667, 0.3666], ["N", 0.3333, 1.0, 0.3666], ["N", 0.1667, 0.1667, 0.3666], ["N", 0.3333, 0.5, 0.3666], ["N", 0.5, 0.8333, 0.3666], ["N", 0.5, 0.3333, 0.3666], ["N", 0.6667, 0.6667, 0.3666], ["N", 0.8333, 1.0, 0.3666], ["N", 0.6667, 0.1667, 0.3666], ["N", 0.8333, 0.5, 0.3666], ["N", 0.0, 0.8333, 0.3666], ["N", 1.0, 0.3333, 0.3666], ["H", 0.3333, 1.0, 0.3446], ["H", 0.1667, 0.1667, 0.3446], ["H", 0.3333, 0.5, 0.3446], ["H", 0.5, 0.8333, 0.3446], ["H", 0.6667, 0.6667, 0.3446], ["H", 0.6667, 0.1667, 0.3446], ["H", 0.8333, 0.5, 0.3446], ["H", 0.0, 0.8333, 0.3446], ["H", 1.0, 0.3333, 0.3446], ["Ga", 0.0019, 0.4994, 0.9987], ["Ga", 0.1664, 0.8349, 0.0011], ["Ga", 0.9936, 0.9938, 0.0048], ["Ga", 0.1641, 0.3368, 0.0051], ["Ga", 0.3323, 0.671, 0.0022], ["Ga", 0.3307, 0.1569, 0.0], ["Ga", 0.4955, 0.5003, 0.9974], ["Ga", 0.6645, 0.8295, 0.9961], ["Ga", 0.5056, 0.0033, 0.9997], ["Ga", 0.6691, 0.3436, 0.9967], ["Ga", 0.8323, 0.6707, 0.0011], ["Ga", 0.8285, 0.1734, 0.9959], ["N", 0.1656, 0.6677, 0.0145], ["N", 0.3363, 0.9955, 0.015], ["N", 0.1642, 0.1663, 0.0127], ["N", 0.3305, 0.5016, 0.0147], ["N", 0.5026, 0.835, 0.014], ["N", 0.4935, 0.3317, 0.0115], ["N", 0.662, 0.6633, 0.0135], ["N", 0.829, 0.0018, 0.0112], ["N", 0.6681, 0.1761, 0.0132], ["N", 0.8381, 0.5057, 0.0132], ["N", 0.0047, 0.8367, 0.0164], ["N", 0.9946, 0.3288, 0.0143], ["Ga", 0.1662, 0.6665, 0.056], ["Ga", 0.3344, 0.9986, 0.0562], ["Ga", 0.1674, 0.1666, 0.0565], ["Ga", 0.3347, 0.5015, 0.0566], ["Ga", 0.501, 0.8344, 0.0555], ["Ga", 0.5002, 0.3339, 0.0545], ["Ga", 0.6655, 0.6663, 0.0552], ["Ga", 0.8302, 0.0003, 0.055], ["Ga", 0.6669, 0.1687, 0.0549], ["Ga", 0.8338, 0.5004, 0.0551], ["Ga", 0.0008, 0.8325, 0.0575], ["Ga", 0.9972, 0.3323, 0.0561], ["N", 0.0, 0.5, 0.0697], ["N", 0.1667, 0.8333, 0.0697], ["N", 0.0, 0.0, 0.0697], ["N", 0.1667, 0.3333, 0.0697], ["N", 0.3333, 0.6667, 0.0697], ["N", 0.3333, 0.1667, 0.0697], ["N", 0.5, 0.5, 0.0697], ["N", 0.6667, 0.8333, 0.0697], ["N", 0.5, 0.0, 0.0697], ["N", 0.6667, 0.3333, 0.0697], ["N", 0.8333, 0.6667, 0.0697], ["N", 0.8333, 0.1667, 0.0697], ["Ga", 0.0, 0.5, 0.1118], ["Ga", 0.1667, 0.8333, 0.1118], ["Ga", 0.0, 0.0, 0.1118], ["Ga", 0.1667, 0.3333, 0.1118], ["Ga", 0.3333, 0.6667, 0.1118], ["Ga", 0.3333, 0.1667, 0.1118], ["Ga", 0.5, 0.5, 0.1118], ["Ga", 0.6667, 0.8333, 0.1118], ["Ga", 0.5, 0.0, 0.1118], ["Ga", 0.6667, 0.3333, 0.1118], ["Ga", 0.8333, 0.6667, 0.1118], ["Ga", 0.8333, 0.1667, 0.1118], ["N", 0.1667, 0.6667, 0.1256], ["N", 0.3333, 1.0, 0.1256], ["N", 0.1667, 0.1667, 0.1256], ["N", 0.3333, 0.5, 0.1256], ["N", 0.5, 0.8333, 0.1256], ["N", 0.5, 0.3333, 0.1256], ["N", 0.6667, 0.6667, 0.1256], ["N", 0.8333, 1.0, 0.1256], ["N", 0.6667, 0.1667, 0.1256], ["N", 0.8333, 0.5, 0.1256], ["N", 0.0, 0.8333, 0.1256], ["N", 1.0, 0.3333, 0.1256], ["Ga", 0.1667, 0.6667, 0.1677], ["Ga", 0.3333, 1.0, 0.1677], ["Ga", 0.1667, 0.1667, 0.1677], ["Ga", 0.3333, 0.5, 0.1677], ["Ga", 0.5, 0.8333, 0.1677], ["Ga", 0.5, 0.3333, 0.1677], ["Ga", 0.6667, 0.6667, 0.1677], ["Ga", 0.8333, 1.0, 0.1677], ["Ga", 0.6667, 0.1667, 0.1677], ["Ga", 0.8333, 0.5, 0.1677], ["Ga", 0.0, 0.8333, 0.1677], ["Ga", 1.0, 0.3333, 0.1677], ["N", 0.0, 0.5, 0.1815], ["N", 0.1667, 0.8333, 0.1815], ["N", 0.0, 0.0, 0.1815], ["N", 0.1667, 0.3333, 0.1815], ["N", 0.3333, 0.6667, 0.1815], ["N", 0.3333, 0.1667, 0.1815], ["N", 0.5, 0.5, 0.1815], ["N", 0.6667, 0.8333, 0.1815], ["N", 0.5, 0.0, 0.1815], ["N", 0.6667, 0.3333, 0.1815], ["N", 0.8333, 0.6667, 0.1815], ["N", 0.8333, 0.1667, 0.1815], ["Ga", 0.0, 0.5, 0.2237], ["Ga", 0.1667, 0.8333, 0.2237], ["Ga", 0.0, 0.0, 0.2237], ["Ga", 0.1667, 0.3333, 0.2237], ["Ga", 0.3333, 0.6667, 0.2237], ["Ga", 0.3333, 0.1667, 0.2237], ["Ga", 0.5, 0.5, 0.2237], ["Ga", 0.6667, 0.8333, 0.2237], ["Ga", 0.5, 0.0, 0.2237], ["Ga", 0.6667, 0.3333, 0.2237], ["Ga", 0.8333, 0.6667, 0.2237], ["Ga", 0.8333, 0.1667, 0.2237], ["N", 0.1667, 0.6667, 0.2374], ["N", 0.3333, 1.0, 0.2374], ["N", 0.1667, 0.1667, 0.2374], ["N", 0.3333, 0.5, 0.2374], ["N", 0.5, 0.8333, 0.2374], ["N", 0.5, 0.3333, 0.2374], ["N", 0.6667, 0.6667, 0.2374], ["N", 0.8333, 1.0, 0.2374], ["N", 0.6667, 0.1667, 0.2374], ["N", 0.8333, 0.5, 0.2374], ["N", 0.0, 0.8333, 0.2374], ["N", 1.0, 0.3333, 0.2374], ["H", 0.3333, 1.0, 0.2594], ["H", 0.1667, 0.1667, 0.2594], ["H", 0.3333, 0.5, 0.2594], ["H", 0.5, 0.8333, 0.2594], ["H", 0.6667, 0.6667, 0.2594], ["H", 0.6667, 0.1667, 0.2594], ["H", 0.8333, 0.5, 0.2594], ["H", 0.0, 0.8333, 0.2594], ["H", 1.0, 0.3333, 0.2594], ["O", 0.2973, 0.5784, 0.8648], ["Al", 0.9649, 0.8952, 0.7171], ["Al", 0.2275, 0.877, 0.8848], ["O", 0.2025, 0.2041, 0.937], ["Al", 0.6787, 0.8573, 0.9199], ["Al", 0.7055, 0.4003, 0.9245], ["Al", 0.5191, 0.7671, 0.7237], ["O", 0.4177, 0.5096, 0.6853], ["N", 0.5761, 0.1308, 0.8463], ["N", 0.2616, 0.2403, 0.7027], ["N", 0.8193, 0.2064, 0.9556], ["N", 0.0494, 0.4858, 0.9608], ["Si", 0.0748, 0.447, 0.7201], ["O", 0.4933, 0.4274, 0.7333], ["O", 0.7868, 0.0214, 0.6798], ["O", 0.509, 0.4501, 0.641], ["Al", 0.9963, 0.657, 0.7472], ["O", 0.3574, 0.9024, 0.6864], ["Si", 0.481, 0.9564, 0.8558], ["O", 0.1868, 0.7692, 0.7389], ["O", 0.8623, 0.527, 0.8674], ["Si", 0.213, 0.0641, 0.9355], ["Al", 0.9199, 0.0568, 0.8155], ["Al", 0.3166, 0.3114, 0.6652], ["N", 0.6135, 0.1207, 0.7863], ["O", 0.5388, 0.8699, 0.8388], ["Al", 0.5884, 0.3181, 0.7193], ["Al", 0.312, 0.5152, 0.7718], ["Al", 0.2695, 0.2587, 0.8047], ["Si", 0.0516, 0.3292, 0.7818], ["O", 0.6268, 0.8835, 0.7842], ["N", 0.0086, 0.5105, 0.6459], ["O", 0.3332, 0.6875, 0.9606], ["O", 0.3096, 0.0503, 0.9092], ["O", 0.4043, 0.2134, 0.8642], ["O", 0.1873, 0.0839, 0.7534], ["Al", 0.1191, 0.2411, 0.7206], ["O", 0.7738, 0.0921, 0.7441], ["O", 0.6826, 0.4133, 0.9609], ["O", 0.8954, 0.5707, 0.7788], ["O", 0.8987, 0.645, 0.9223], ["N", 0.3944, 0.408, 0.7822], ["Al", 0.8549, 0.1147, 0.7112], ["Si", 0.1629, 0.2666, 0.9079], ["O", 0.8076, 0.8538, 0.9008], ["O", 0.6346, 0.1773, 0.695], ["N", 0.9442, 0.7909, 0.7499], ["N", 0.6271, 0.8016, 0.9574], ["N", 0.645, 0.3583, 0.7607], ["Al", 0.1821, 0.8114, 0.7017], ["O", 0.0674, 0.3324, 0.919], ["N", 0.3594, 0.8338, 0.7943], ["Si", 0.5541, 0.4559, 0.7662], ["Si", 0.639, 0.0132, 0.7641], ["Al", 0.1429, 0.9942, 0.6611], ["O", 0.7061, 0.8219, 0.6411], ["Si", 0.4177, 0.1281, 0.8365], ["Si", 0.6582, 0.1025, 0.9382], ["O", 0.4151, 0.882, 0.8868], ["Si", 0.4451, 0.8482, 0.6637], ["Al", 0.0103, 0.3499, 0.6602], ["Al", 0.4347, 0.3939, 0.8684], ["N", 0.4249, 0.6323, 0.8094], ["Al", 0.7629, 0.5269, 0.8399], ["O", 0.5337, 0.022, 0.9612], ["Si", 0.4933, 0.8058, 0.8061], ["N", 0.4298, 0.1394, 0.7314], ["O", 0.9836, 0.9919, 0.646], ["N", 0.1893, 0.3743, 0.649], ["O", 0.199, 0.559, 0.6988], ["Al", 0.0628, 0.9446, 0.7745], ["O", 0.5244, 0.8147, 0.6881], ["O", 0.9771, 0.0636, 0.7224], ["O", 0.9415, 0.9673, 0.8451], ["O", 0.2715, 0.0565, 0.9663], ["O", 0.6735, 0.0088, 0.9138], ["O", 0.9769, 0.5021, 0.7328], ["N", 0.3488, 0.704, 0.6449], ["Si", 0.802, 0.4022, 0.7808], ["O", 0.6165, 0.685, 0.7215], ["O", 0.5693, 0.3881, 0.9002], ["O", 0.0607, 0.9269, 0.9287], ["N", 0.3226, 0.9489, 0.8459], ["N", 0.6407, 0.5912, 0.7882], ["O", 0.0716, 0.1299, 0.8893], ["O", 0.1072, 0.8135, 0.6439], ["Al", 0.4772, 0.2036, 0.8986], ["O", 0.3749, 0.6592, 0.7481], ["Al", 0.8269, 0.7224, 0.7858], ["O", 0.3109, 0.3727, 0.8942], ["O", 0.1057, 0.765, 0.962], ["O", 0.1675, 0.6806, 0.8326], ["Al", 0.2948, 0.5509, 0.6687], ["O", 0.8556, 0.8258, 0.6876], ["O", 0.3463, 0.3869, 0.8341], ["O", 0.0642, 0.8622, 0.8723], ["N", 0.9914, 0.2959, 0.6997], ["O", 0.4412, 0.5191, 0.9608], ["O", 0.6619, 0.3098, 0.6418], ["N", 0.0774, 0.2064, 0.7989], ["Al", 0.4888, 0.0326, 0.7115], ["Si", 0.698, 0.1799, 0.8188], ["Si", 0.2331, 0.8307, 0.8167], ["N", 0.1388, 0.3795, 0.748], ["O", 0.0187, 0.6788, 0.6905], ["Si", 0.5515, 0.5361, 0.7054], ["N", 0.1682, 0.6938, 0.9054], ["O", 0.1669, 0.4797, 0.7976], ["O", 0.5873, 0.5048, 0.8434], ["O", 0.8753, 0.4077, 0.9154], ["Si", 0.8246, 0.9124, 0.6642], ["N", 0.2926, 0.1496, 0.6466], ["O", 0.5425, 0.9989, 0.6448], ["Al", 0.6631, 0.4622, 0.6555], ["O", 0.8325, 0.6162, 0.6437], ["O", 0.872, 0.7762, 0.9677], ["N", 0.6449, 0.4612, 0.6933], ["Si", 0.953, 0.3506, 0.9384], ["Si", 0.4925, 0.5198, 0.8135], ["Si", 0.9903, 0.6457, 0.6568], ["N", 0.3861, 0.175, 0.8047], ["Al", 0.2505, 0.5781, 0.83], ["Al", 0.9703, 0.5787, 0.8963], ["Al", 0.3339, 0.6916, 0.8919], ["Al", 0.6809, 0.173, 0.6583], ["Si", 0.47, 0.6683, 0.9486], ["O", 0.809, 0.1287, 0.8234], ["O", 0.6104, 0.2029, 0.9197], ["O", 0.9014, 0.9169, 0.7915], ["Si", 0.2627, 0.11, 0.7214], ["O", 0.472, 0.6961, 0.9137], ["O", 0.8544, 0.6918, 0.8239], ["N", 0.1506, 0.9594, 0.7009], ["Si", 0.9744, 0.7729, 0.944], ["N", 0.1222, 0.8814, 0.805], ["O", 0.8471, 0.2162, 0.6427], ["O", 0.9025, 0.3307, 0.7795], ["Al", 0.4878, 0.1729, 0.773], ["Al", 0.9998, 0.8482, 0.8351], ["Al", 0.9631, 0.9544, 0.8833], ["O", 0.7482, 0.3617, 0.8158], ["Al", 0.1675, 0.6566, 0.9452], ["Al", 0.338, 0.7963, 0.7565], ["N", 0.5068, 0.9236, 0.7389]]}, "definitions": "The barrier for holes is the channel's valence edge less the insulator's, and that for electrons is the insulator's conduction edge less the channel's. By our own rule, the glass's valence edge passes over one filled level for every 20 anions, which in oxides usually puts it 0.2 to 0.7 eV under the highest, and with nitrogen can put it further. Its conduction edge passes over up to as many empty levels that are spread over fewer than ten atoms.", "run_times": ["r²SCAN and HSE06 on the channel's crystal (4 atoms): 11 s on 16 vCPUs (Intel Xeon).", "melt, quench and vibrations of the glass with PET-MAD, 6 runs (124 atoms): 3,126 to 3,215 s each on 4 vCPUs (AMD EPYC).", "r²SCAN relaxation of the glass in the DFT code, 6 runs (124 atoms): 217 to 723 s each on 16 vCPUs (AMD EPYC).", "levels of the glass in the DFT code, once with HSE06 and twice with dielectric-dependent PBE0, 6 runs (124 atoms): 172 to 326 s each on 16 vCPUs (AMD EPYC, Intel Xeon).", "melt and quench of the insulator on the channel with PET-MAD, 10 runs (312 atoms): 786 to 1,884 s each on 16 vCPUs (AMD EPYC, Intel Xeon).", "r²SCAN relaxation of the stack in the DFT code, 10 runs (402 atoms): 315 to 1,106 s each on 16 vCPUs (AMD EPYC, Intel Xeon)."]}